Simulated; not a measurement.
{"formula": "PbZrO3", "space_group": "Amm2", "property": "Seebeck coefficient against doping and temperature", "of": {"carriers": "electrons"}, "method": {"name": "Boltzmann equation at a constant relaxation time, on HSE06's bands with spin–orbit coupling, as our own script fitted them to its levels and r²SCAN's", "program": "The DFT code and BoltzTraP2 26.3.1"}, "notes": ["BoltzTraP2 interpolated the bands from 312 k-points that symmetry leaves distinct, and misses further points near the edges by about 1 meV.", "Each mass is that of one parabolic band with as many electrons and the same conductivity or Seebeck coefficient.", "The values without an axis are for grains of all orientations side by side.", "While one sign of carrier conducts, the coefficient depends on how the relaxation time changes with energy, and not on its length. The second set of values has scattering in proportion to the density of states, which in doped crystals missed measurements by more, nearly always falling short, and sometimes had the wrong sign.", "The highest power factor is sought among the dopings of 10¹⁷ to 10²¹ per cm³ that give the coefficient the carriers' own sign, and leave the Fermi level within 0.5 eV of the gap.", "Doping only moves the Fermi level in the static crystal's bands, which is crude at 10²¹ per cm³. Phonon drag and polarons are left out, and whether the crystal can be so doped or so heated isn't calculated.", "The remaining notes are on the crystal's structure and ground state.", "A real form can lie above another if it is made at high pressure or temperature. DFT can also misrank two forms, as r²SCAN puts rutile above anatase, and hcp Co above bcc.", "The gap in r²SCAN is typically 20 to 30% too narrow, by our tests.", "With spin–orbit coupling a gap in r²SCAN is usually too narrow, so it needn't be nearer the real one than the gap without."], "caution": "Some of these results are doubtful; see the notes after them.", "values": {"net_doping_per_cm3": [1e+18, 1e+19, 1e+20, 1e+21], "seebeck_coefficient_microvolt_per_K": {"300 K": [-438, -244, -84, -22], "600 K": [-526, -329, -148, -45], "900 K": [-579, -382, -194, -68]}, "seebeck_coefficient_with_scattering_by_density_of_states_microvolt_per_K": {"300 K": [-397, -204, -55, 0], "600 K": [-477, -281, -104, -3], "900 K": [-526, -328, -142, -10]}, "seebeck_coefficient_by_axis_microvolt_per_K": {"a": {"300 K": [-442, -246, -85, -22], "600 K": [-527, -330, -148, -46], "900 K": [-580, -383, -194, -71]}, "b": {"300 K": [-434, -240, -84, -23], "600 K": [-524, -327, -147, -47], "900 K": [-579, -382, -195, -71]}, "c": {"300 K": [-441, -246, -85, -20], "600 K": [-527, -330, -148, -41], "900 K": [-579, -382, -194, -62]}}, "conductivity_over_relaxation_time_1e18_per_ohm_m_s": {"300 K": [0.068, 0.68, 6.7, 50], "600 K": [0.067, 0.67, 6.5, 50], "900 K": [0.064, 0.64, 6.2, 48]}, "conductivity_over_relaxation_time_by_axis_1e18_per_ohm_m_s": {"a": {"300 K": [0.056, 0.56, 5.7, 42], "600 K": [0.056, 0.56, 5.5, 41], "900 K": [0.054, 0.53, 5.2, 40]}, "b": {"300 K": [0.079, 0.78, 7.5, 58], "600 K": [0.075, 0.75, 7.3, 57], "900 K": [0.072, 0.72, 7.0, 55]}, "c": {"300 K": [0.069, 0.7, 7.0, 52], "600 K": [0.069, 0.69, 6.8, 51], "900 K": [0.067, 0.66, 6.5, 49]}}, "fermi_level_above_the_conduction_band_bottom_eV": {"300 K": [-0.07, 0.0, 0.11, 0.48], "600 K": [-0.19, -0.07, 0.09, 0.47], "900 K": [-0.33, -0.15, 0.06, 0.45]}, "conductivity_mass_in_electron_masses": {"300 K": [0.42, 0.41, 0.42, 0.56], "600 K": [0.42, 0.42, 0.43, 0.57], "900 K": [0.44, 0.44, 0.45, 0.59]}, "seebeck_mass_in_electron_masses": {"300 K": [0.65, 0.65, 0.64, 0.72], "600 K": [0.64, 0.64, 0.64, 0.75], "900 K": [0.65, 0.65, 0.66, 0.78]}, "highest_power_factor_over_relaxation_time_1e10_W_per_m_K2_s": {"300 K": 5.3, "600 K": 14, "900 K": 25}, "doping_at_that_power_factor_per_cm3": {"300 K": 4e+19, "600 K": 1e+20, "900 K": 2e+20}, "seebeck_coefficient_at_that_power_factor_microvolt_per_K": {"300 K": -134, "600 K": -137, "900 K": -136}, "gap_of_these_bands_eV": 3.42}, "structure": {"cell": {"a": 4.134, "b": 5.894, "c": 6.024}, "sites": [["Pb", "2a", 0, 0, 0], ["Zr", "2b", 0.5, 0, 0.4408], ["O", "2a", 0, 0, 0.389], ["O", "4e", 0.5, 0.2342, 0.1516]], "relaxed_in": "r²SCAN", "starting_structure": "a calculated one from the Materials Project"}, "ground_state": {"method": "r²SCAN", "program": "dft", "energy_above_hull_meV_per_atom": 41, "magnetic_order": "none"}, "notes_on_the_results": {"notes": ["The bands are r²SCAN's, corrected by a fit to HSE06's own levels at 72 k-points. Near the edges the fit misses a point that is left out of it by about 2 meV, on average.", "The bands have a gap of 3.42 eV, against a gap of 2.84 eV in r²SCAN with spin–orbit coupling.", "Within 0.3 eV of their bottom, the conduction bands have minima at the zone-boundary point k = (0, 0.5, 0.5) (2 valleys). Here k is in the reciprocal axes of the conventional cell. Valleys with a barrier of under 15 meV between them count as one.", "The remaining notes are on the crystal's structure and ground state.", "Another structure of this formula, a measured one (COD 2003071) in space group Pbam, lies 8 meV per atom below the crystal."], "on_the_method": {"known_error": "In our only tests with gaps over 1 eV in r²SCAN, on three oxides and TiCoSb, whose gaps reach 2.2 eV, it fell short of all 14 measured coefficients, typically by a third."}}, "run_times": {"this_property": ["r²SCAN+SOC single point with band energies, 3 runs (5 atoms, 128 k-points): from 8 s (bands at 96 k-points) to 10 s (bands at 104 k-points) on 16 vCPUs (AMD EPYC), summing to 26 s.", "r²SCAN+SOC single point with band energies, 2 runs (5 atoms, 128 k-points): 8 s (bands at 24 k-points) and 9 s (bands at 14 k-points) on 4 vCPUs (AMD EPYC).", "Gaussian-process model of a hybrid's correction to the bands, 3 runs: 1 s each on 4 vCPUs, summing to 3 s.", "HSE06+SOC single point with band energies, 2 runs (5 atoms, 105 k-points, light settings): 50 s (bands at 20 k-points) and 53 s (bands at 28 k-points) on 16 vCPUs (AMD EPYC).", "BoltzTraP2, band interpolation and Boltzmann transport (5 atoms, 8 bands, 312 irreducible k-points): 8 s on 4 vCPUs (AMD EPYC).", "BoltzTraP2, band interpolation and search for valleys (5 atoms, 8 bands, 312 irreducible k-points): 4 s on 4 vCPUs (AMD EPYC).", "Together these used 37 vCPU-minutes."]}}